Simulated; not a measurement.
{"formula": "Y3ONTe2", "space_group": "Pnma", "property": "spin–orbit splittings at the band edges", "method": {"name": "r²SCAN with spin–orbit coupling", "program": "dft", "known_error": "In our tests on 11 semiconductors with no atom heavier than tellurium, r²SCAN's split-off energies were typically 5% under the measured ones (in Carrier and Wei, arXiv:cond-mat/0403409), while its gaps are usually too narrow, and its spin splittings have had only one test against measurement (Sakano et al., arXiv:1205.3005)."}, "notes": ["The bands, and so the gap, were made self-consistent with spin–orbit coupling, with no atom moved.", "The crystal has an inversion, which with time reversal keeps every level twofold, so no band's spins are split.", "Coordinates of k are in the reciprocal axes of the conventional cell.", "The remaining notes are on the crystal's structure and ground state.", "The gap in r²SCAN is typically 20 to 30% too narrow, by our tests."], "values": {"r²SCAN_gap_without_the_coupling_eV": 1.44, "r²SCAN_gap_with_the_coupling_eV": 1.37, "valence_top_at": "Γ", "conduction_bottom_at": "near k = (0.42, 0, 0.25)", "valence_spin_splitting_meV": 0, "valence_spin_splitting_coefficient_α_eV_Å": 0, "conduction_spin_splitting_meV": 0, "conduction_spin_splitting_coefficient_α_eV_Å": 0}, "structure": {"cell": {"a": 13.313, "b": 4.056, "c": 12.116}, "sites": [["Y", "4c", 0.0199, 0.25, 0.1193], ["Y", "4c", 0.1881, 0.25, 0.853], ["Y", "4c", 0.395, 0.25, 0.1164], ["O", "4c", 0.04, 0.25, 0.9336], ["N", "4c", 0.3688, 0.25, 0.2902], ["Te", "4c", 0.2718, 0.25, 0.5724], ["Te", "4c", 0.4328, 0.25, 0.8491]], "relaxed_in": "r²SCAN", "starting_structure": "a guess, made by putting other elements into another crystal's structure, and relaxing or resizing it with learned potentials"}, "ground_state": {"method": "r²SCAN", "program": "dft", "energy_above_hull_meV_per_atom": 0, "magnetic_order": "none"}, "notes_on_the_results": {"notes": ["Without the coupling, neither edge is a threefold level that lies clear of the other bands, so no split-off energy is given."]}, "run_times": {"this_property": ["r²SCAN+SOC single point with band energies (28 atoms, 20 k-points, with a search for the band edges over many further k-points): 45 s on 16 vCPUs (AMD EPYC)."]}}